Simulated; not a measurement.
{"material": "amorphous SiO₂/largely crystalline HfO₂ with an oxide layer of 50% Ba and 50% La, at 3.6×10¹⁴ cations/cm²", "family": "thinner and thicker dipole layers between amorphous silica and largely crystalline hafnia", "design": {"dopant": "La", "codopant": "Ba", "share": 50, "cations": 4}, "added_cations_1e14_per_cm2": {"Ba": 1.81, "La": 1.81}, "method": "Learned potentials made this structure. NEP89 quenched the two films, and PET-MAD relaxed them, and then, with every mass set to 25 u, melted the middle of the stack at 5000 K, held it at 3200 K for 4.5 ps, cooled it to 1400 K in 9 ps and then to 100 K, and relaxed it. r²SCAN at 500 eV (PAW, Γ point, dipole correction) then relaxed it for up to 12 steps, towards 0.12 eV/Å. Atoms tagged 0 stayed where the potentials put them, and those tagged 2 moved as one body. The undoped stacks' and crystalline oxides' values were calculated beforehand in the DFT code, with the same PAW files. A threshold shift is the vacuum step of a blank, which is the same stack with a layer of HfO₂, less this stack's. The blank's layer has as many cations as this one. What HSE06 adds to the blank is taken from a blank with eight. No cell was tested for whether bonds still join the silica to the hafnia.", "check_against_measurements": "At this dose the method failed its check. With La, Al and Y, mean shifts from the blank were 0.165 V off, where predicting no shift gives 0.166, though the three came out in the measured order. From the stack with no layer, which wasn't the check's zero, they were 0.05 V off. The measured values were interpolated or scaled from other doses, and the other elements and quantities are unchecked at this one. No measured shift was compared for Ba. Measured with La alone, in other stacks: −55 mV for each 10¹⁴/cm² (Suarez-Segovia et al., IEEE Electron Device Letters), and −0.35 V from a cap of unknown dose (Sato et al., VLSI Symposium 2008).", "limits": "There is no silicon channel, gate metal or fixed charge, and the layer was put at the interface by hand. The potentials have no explicit long-range electrostatics. PET-MAD's energies favour large dipoles more than r²SCAN's do, so it probably exaggerates differences between layers. The slab's free faces can set its gap. The melt's height is fixed by an assumed volume for each oxide, which the added thickness mostly repeats.", "note": "This is one small glass. Its step scatters from glass to glass by 0.6 to 1.2 V, depending on the layer, so only the mean of many is a prediction. A state's shares are as the DFT code divides it among the atoms, and another division would give other shares.", "zero_of_the_shifts": "The blank only adds HfO₂ to HfO₂, which should shift nothing, yet its vacuum step lies 0.21 ± 0.05 V from that of the stack with no layer, for an unknown cause. So the zero of these shifts is unsure by about that much, and those from the blank were mostly more negative than the measured ones.", "threshold_shift_of_all_cells_V": {"mean": -0.642, "standard_error": 0.069, "cells": 128, "mean_from_the_stack_with_no_layer": -0.429}, "r2SCAN": {"vacuum_step_hafnia_less_silica_eV": -1.677, "slab_gap_eV": 3.026, "highest_filled_state_shares": {"Si": 0.04, "O": 0.95, "Hf": 0.0, "La": 0.0, "Ba": 0.01}, "lowest_empty_state_shares": {"Si": 0.0, "O": 0.43, "Hf": 0.56, "La": 0.01, "Ba": 0.0}, "threshold_shift_V": 0.525, "largest_force_left_eV_per_angstrom": 0.104, "dopants": {"Ba": {"effective_coordination_number": 5.47, "oxygen_bond_angstrom": 2.637, "share_of_its_oxygens_on_Si": 0.62, "share_of_its_oxygens_on_Hf": 0.54}, "La": {"effective_coordination_number": 4.63, "oxygen_bond_angstrom": 2.38, "share_of_its_oxygens_on_Si": 0.36, "share_of_its_oxygens_on_Hf": 0.73}}, "Si_O_Si_bridges": 43, "oxygens_on_one_Si": 10, "O_O_bonds": 0}, "structure_from_the_learned_potentials": {"cell_angstrom": [10.5, 10.5, 28.0], "elements": "Si O O O O Si O Si O O O O O O O O Si O O O O Si Si O Si Si Si Si O O O O O O O O O Si O O O Si Si O O O Si O Si Si Si Si O O Si O O O O O O O Si Si O O Si Si O Si O O Hf O O O Hf O O Hf O Hf Hf Hf O O O Hf Hf Hf O O O O O O O O O O O Hf O Hf Hf O O O Hf Hf O Hf O Hf O O O O O Hf Hf O O O O O Hf O O O O Hf Hf O Hf O O O O O O O Hf Hf O O O La Ba Ba O O La", "tags": "111110011001101000000000011101110111111111001001100110110110101100000001212111111121211212121212122122221121111111212222212221112212211122221222111111111", "positions_angstrom": [[1.66, 9.222, 11.22], [6.429, 1.63, 10.723], [8.437, 9.906, 12.635], [2.515, 7.877, 10.813], [4.166, 0.452, 10.163], [8.188, 0.898, 6.76], [1.486, 5.811, 5.111], [3.296, 9.498, 13.806], [2.123, 5.581, 12.158], [5.612, 6.841, 7.108], [10.018, 4.666, 8.37], [8.742, 3.102, 10.62], [1.777, 3.654, 13.941], [2.063, 1.444, 7.731], [8.772, 9.009, 10.235], [3.98, 1.221, 5.782], [5.26, 0.381, 6.353], [0.76, 6.857, 7.426], [5.217, 0.581, 7.954], [10.128, 4.132, 5.864], [8.543, 2.496, 7.087], [6.962, 6.324, 7.906], [1.515, 7.2, 6.02], [6.756, 0.891, 5.948], [4.861, 9.972, 9.062], [2.689, 6.261, 10.801], [10.218, 2.417, 10.743], [8.988, 0.879, 12.952], [9.312, 0.175, 5.786], [3.772, 7.956, 13.596], [6.511, 4.186, 11.489], [4.779, 3.272, 9.713], [3.102, 7.544, 6.234], [0.211, 8.713, 11.846], [2.222, 9.454, 15.113], [2.391, 9.924, 12.483], [6.228, 9.358, 9.682], [10.032, 1.383, 15.819], [1.463, 10.231, 9.946], [0.013, 1.776, 9.292], [6.404, 5.46, 9.189], [7.36, 2.74, 11.389], [1.259, 4.335, 5.825], [4.125, 8.691, 8.369], [1.709, 5.721, 9.624], [7.865, 5.227, 7.041], [2.407, 1.551, 6.101], [10.269, 4.902, 13.233], [1.173, 4.332, 12.587], [0.943, 5.465, 8.248], [9.067, 4.085, 7.12], [7.703, 9.158, 9.058], [7.892, 2.122, 12.848], [0.387, 9.993, 7.65], [9.052, 8.632, 11.773], [9.66, 0.642, 14.428], [1.448, 0.438, 5.405], [10.136, 1.252, 11.878], [4.194, 2.339, 12.092], [7.754, 7.709, 8.339], [0.853, 3.438, 11.258], [8.077, 10.421, 8.105], [5.419, 4.678, 10.224], [4.77, 1.897, 10.707], [0.643, 8.482, 5.468], [5.111, 9.277, 6.029], [0.287, 9.986, 6.027], [4.492, 8.036, 6.912], [2.027, 2.975, 5.367], [0.948, 0.635, 8.652], [1.867, 4.512, 7.328], [9.841, 2.956, 15.66], [8.44, 9.801, 21.35], [1.851, 6.21, 15.446], [4.559, 9.794, 22.836], [8.667, 6.522, 19.118], [10.202, 1.149, 18.818], [6.357, 0.934, 17.179], [3.721, 5.059, 17.006], [2.068, 6.273, 17.564], [4.461, 10.462, 14.245], [5.015, 7.816, 18.727], [0.605, 1.039, 22.447], [2.092, 9.745, 17.111], [7.325, 1.052, 21.067], [6.021, 6.08, 18.431], [8.888, 0.979, 16.986], [5.857, 1.047, 22.461], [0.509, 4.688, 15.272], [3.197, 6.285, 21.356], [3.523, 8.05, 17.385], [1.75, 9.787, 22.875], [8.661, 2.636, 19.187], [4.559, 6.288, 22.838], [6.897, 3.341, 15.301], [1.752, 6.284, 22.875], [8.411, 4.553, 17.504], [7.004, 6.3, 22.889], [1.754, 2.786, 22.874], [3.484, 6.304, 19.266], [4.609, 4.544, 20.873], [0.607, 8.037, 22.452], [4.605, 1.042, 20.875], [0.606, 4.537, 22.451], [4.613, 4.535, 18.697], [3.656, 2.794, 19.269], [4.562, 2.796, 22.83], [6.267, 8.178, 17.097], [7.537, 2.778, 16.996], [10.095, 8.058, 18.751], [0.687, 6.293, 19.077], [4.982, 1.251, 18.75], [8.802, 8.276, 17.082], [10.038, 4.442, 18.785], [9.852, 1.051, 20.863], [5.947, 3.11, 18.221], [9.857, 8.046, 20.868], [4.61, 8.036, 20.878], [9.81, 9.8, 22.821], [5.856, 4.547, 22.463], [8.442, 6.3, 21.356], [6.648, 6.197, 15.351], [7.327, 8.049, 21.07], [7.005, 2.798, 22.883], [7.002, 9.798, 22.88], [8.677, 9.816, 19.221], [7.739, 6.456, 17.058], [5.821, 9.738, 19.08], [2.078, 1.037, 21.059], [9.811, 6.295, 22.829], [0.876, 4.621, 17.244], [8.44, 2.801, 21.352], [3.195, 9.788, 21.358], [0.947, 7.998, 17.181], [7.355, 9.777, 17.68], [9.336, 5.936, 15.508], [9.854, 4.549, 20.867], [2.083, 8.036, 21.066], [7.327, 4.554, 21.072], [2.079, 4.536, 21.061], [0.83, 0.853, 16.605], [9.813, 2.797, 22.823], [5.858, 8.044, 22.465], [3.195, 2.788, 21.353], [3.52, 0.354, 17.887], [4.241, 5.736, 10.637], [0.686, 2.767, 18.994], [7.933, 5.219, 13.732], [0.021, 8.103, 14.611], [4.364, 2.352, 14.5], [0.821, 9.884, 18.846], [8.568, 7.31, 12.517], [4.42, 6.888, 15.349]]}, "structure_after_r2SCAN": {"cell_angstrom": [10.5, 10.5, 28.0], "elements": "Si O O O O Si O Si O O O O O O O O Si O O O O Si Si O Si Si Si Si O O O O O O O O O Si O O O Si Si O O O Si O Si Si Si Si O O Si O O O O O O O Si Si O O Si Si O Si O O Hf O O O Hf O O Hf O Hf Hf Hf O O O Hf Hf Hf O O O O O O O O O O O Hf O Hf Hf O O O Hf Hf O Hf O Hf O O O O O Hf Hf O O O O O Hf O O O O Hf Hf O Hf O O O O O O O Hf Hf O O O La Ba Ba O O La", "tags": "111110011001101000000000011101110111111111001001100110110110101100000001212111111121211212121212122122221121111111212222212221112212211122221222111111111", "positions_angstrom": [[1.639, 9.279, 11.217], [6.344, 1.686, 10.71], [8.474, 9.994, 12.671], [2.515, 7.944, 10.835], [4.14, 0.47, 10.135], [8.188, 0.898, 6.76], [1.486, 5.811, 5.111], [3.229, 9.821, 13.763], [2.084, 5.649, 12.133], [5.612, 6.841, 7.108], [10.018, 4.666, 8.37], [8.661, 3.126, 10.532], [1.628, 3.831, 13.942], [2.063, 1.444, 7.731], [8.774, 9.112, 10.216], [3.98, 1.221, 5.782], [5.26, 0.381, 6.353], [0.76, 6.857, 7.426], [5.217, 0.581, 7.954], [10.128, 4.132, 5.864], [8.543, 2.496, 7.087], [6.962, 6.324, 7.906], [1.515, 7.2, 6.02], [6.756, 0.891, 5.948], [4.861, 9.972, 9.062], [2.67, 6.327, 10.79], [10.161, 2.49, 10.683], [8.948, 1.012, 12.917], [9.312, 0.175, 5.786], [3.801, 8.313, 13.556], [6.442, 4.237, 11.464], [4.741, 3.325, 9.632], [3.102, 7.544, 6.234], [0.193, 8.755, 11.826], [2.156, 9.765, 15.066], [2.294, 10.108, 12.434], [6.224, 9.358, 9.683], [9.916, 1.733, 15.768], [1.456, 10.245, 9.922], [0.014, 1.802, 9.266], [6.392, 5.485, 9.187], [7.292, 2.8, 11.34], [1.259, 4.335, 5.825], [4.125, 8.691, 8.369], [1.72, 5.771, 9.604], [7.865, 5.227, 7.041], [2.407, 1.551, 6.101], [10.163, 5.085, 13.147], [1.057, 4.46, 12.55], [0.943, 5.465, 8.248], [9.067, 4.085, 7.12], [7.692, 9.165, 9.045], [7.824, 2.208, 12.796], [0.387, 9.993, 7.65], [9.042, 8.735, 11.744], [9.595, 0.92, 14.408], [1.448, 0.438, 5.405], [10.088, 1.339, 11.83], [4.045, 2.462, 11.976], [7.754, 7.709, 8.339], [0.742, 3.556, 11.227], [8.077, 10.421, 8.105], [5.369, 4.716, 10.19], [4.688, 1.954, 10.645], [0.643, 8.482, 5.468], [5.111, 9.277, 6.029], [0.287, 9.986, 6.027], [4.492, 8.036, 6.912], [2.027, 2.975, 5.367], [0.948, 0.635, 8.652], [1.867, 4.512, 7.328], [9.663, 3.302, 15.629], [8.297, 10.216, 21.257], [1.699, 6.556, 15.364], [4.417, 10.209, 22.744], [8.52, 6.925, 19.032], [10.08, 1.539, 18.742], [6.234, 1.327, 17.09], [3.577, 5.434, 16.926], [1.917, 6.651, 17.486], [4.329, 10.872, 14.168], [4.885, 8.222, 18.648], [0.463, 1.454, 22.354], [1.982, 10.118, 17.041], [7.182, 1.467, 20.974], [5.876, 6.479, 18.335], [8.766, 1.32, 16.913], [5.714, 1.462, 22.368], [0.391, 5.032, 15.202], [3.054, 6.7, 21.263], [3.39, 8.447, 17.332], [1.608, 10.202, 22.782], [8.522, 3.029, 19.084], [4.417, 6.703, 22.745], [6.76, 3.675, 15.176], [1.609, 6.699, 22.782], [8.242, 4.941, 17.417], [6.862, 6.715, 22.796], [1.612, 3.2, 22.781], [3.342, 6.701, 19.179], [4.467, 4.959, 20.78], [0.465, 8.452, 22.359], [4.463, 1.457, 20.782], [0.464, 4.952, 22.358], [4.489, 4.931, 18.604], [3.536, 3.194, 19.182], [4.42, 3.211, 22.737], [6.139, 8.558, 17.013], [7.416, 3.148, 16.875], [9.96, 8.457, 18.666], [0.537, 6.686, 18.997], [4.861, 1.658, 18.663], [8.68, 8.664, 16.99], [9.876, 4.83, 18.694], [9.71, 1.466, 20.77], [5.804, 3.516, 18.083], [9.714, 8.46, 20.775], [4.467, 8.451, 20.785], [9.667, 10.215, 22.728], [5.714, 4.962, 22.37], [8.3, 6.715, 21.263], [6.543, 6.528, 15.272], [7.185, 8.463, 20.977], [6.863, 3.213, 22.79], [6.86, 10.213, 22.787], [8.544, 10.217, 19.135], [7.611, 6.84, 16.961], [5.712, 10.141, 19.0], [1.936, 1.452, 20.966], [9.668, 6.71, 22.736], [0.717, 5.005, 17.174], [8.298, 3.216, 21.259], [3.053, 10.203, 21.265], [0.822, 8.388, 17.111], [7.221, 10.164, 17.59], [9.229, 6.271, 15.404], [9.712, 4.964, 20.774], [1.94, 8.45, 20.973], [7.184, 4.968, 20.979], [1.936, 4.951, 20.968], [0.736, 1.239, 16.536], [9.67, 3.212, 22.73], [5.716, 8.459, 22.372], [3.052, 3.203, 21.26], [3.392, 0.714, 17.87], [4.224, 5.796, 10.635], [0.542, 3.169, 18.921], [7.824, 5.481, 13.653], [-0.123, 8.479, 14.615], [4.219, 2.747, 14.381], [0.697, 10.273, 18.776], [8.475, 7.431, 12.444], [4.352, 7.26, 15.328]]}, "run_times": ["melt and quench of 2 cells with the learned potential PET-MAD, 64 runs (153 atoms): 1,863 to 4,908 s each on 4 vCPUs (AMD EPYC, Intel Xeon).", "r²SCAN relaxation, 128 runs (153 atoms): 119 to 816 s each on 16 vCPUs (AMD EPYC, Intel Xeon).", "HSE06 single point, 4 runs (153 atoms): 329 to 444 s each on 16 vCPUs (AMD EPYC)."]}